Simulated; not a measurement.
{"what": "the C 1s XPS line at a defect", "defect": "C in place of Si (an antisite)", "place": "3.7 Å into the 4H-SiC from interface 2, 4H-SiC(11-20) under nitrided SiO₂", "stack": "nitrided SiO₂ on 4H-SiC(11-20)", "series": ["XPS lines: C on the Si site of 4H-SiC in a stack of nitrided SiO₂ on 4H-SiC(11-20), by its depth at interface 2, 4H-SiC(11-20) under nitrided SiO₂"], "model": "The clean cell has 251 atoms and is 10.7 × 10.1 Å in the plane. It repeats 15 Å of 4H-SiC and 12 Å of amorphous SiO₂, with no vacuum. In the plane the 4H-SiC has r²SCAN's lattice constant (a = 3.078 Å). The film is one small, fully bonded network of about 2.3 g/cm³, which stands in for the glass. Each face has seven Si–O and one C–Si bonds to the film, with six threefold N atoms in place of C. The cell is one of 48 networks that were annealed by switching bonds under a model of springs, with four H atoms on chosen sorts of site. The learned potential PET-MAD relaxed the lowest, and r²SCAN chose among eight for a low energy, a clean gap, a small field in the channel and a usual density. The cell was aged until 47 anneals and pushes with PET-MAD proposed nothing that r²SCAN put 0.01 eV lower. r²SCAN then relaxed its atoms and its period. A real interface has many local structures, and this is only one.", "method": "XPS binding energies by ΔSCF in VASP 6.6.1, with plane waves to 420 eV and PAW potentials, in the screened hybrid HSE06, the meta-GGA r²SCAN and the GGA PBEsol, each self-consistent. A binding energy is the total energy with one core electron taken from one atom, less the ground state's, with the atoms held. The valence electrons relax about the hole. The hole is spherical and has no spin, and the other core electrons are frozen, so there are no multiplets, spin–orbit splittings, satellites or widths. The structures were relaxed beforehand in our DFT code's HSE06. The runs have the one k-point (¼, ¼, ¼). The electron leaves the cell, and the hole's periodic images are removed by this study's own solution of Komsa and Pasquarello's model, with the layers' calculated optical permittivities. That leaves a lone hole at its nearest interface, with the thick layer on each side going on for ever, and with any layer of under 8.5 Å between them as it is. No layer has free carriers. The defect has the lowest form that a search found near its site, from starts that were built by rule or proposed by learned potentials. It's named as it was built, and its bonds show what it became. Only a few of the added and near atoms have a hole. Most near ones were picked for a bond to an added atom or for the largest change of their potential in our DFT code, so they aren't typical. Each charge has the spin that a search for lower electronic states found in our DFT code, and keeps it with the hole. Of the charges that stayed at the defect, those given are up to three that HSE06 has lowest as the Fermi level crosses the gap of 4H-SiC, with the one at its top, and the neutral one of a bare O vacancy. None under −4 was tried, and those over +4 only for some impurities and added protons. The defect's own images are removed by that model too, with static permittivities, and its cell is lined up with the clean stack at the far atoms. The PAW files are C, H, N, O and Si_GW. VASP's warning from BRMIX comes once, as a charged cell's run starts from neutral atoms' densities, and is harmless there. Where mixing didn't settle, a run went on by direct minimisation, and any error from FEXCP is that first try's.", "known_errors": "Against measurements, this study's HSE06 values (r²SCAN's at metals) were off on average by 0.32 eV (28.4%) in 55 shifts of atoms at interfaces or defects (with the right sign in 50 of the 51 of 0.3 eV or more), 0.33 eV (12.1%) in 16 shifts between layers (with the right sign in 16 of the 16 of 0.3 eV or more) and 0.42 eV (42% of a typical shift of 1 eV) in 38 lines counted from another element's or from a metal's Fermi level. Our marks are 25% with nine right signs in ten for each of the first two groups, and 0.5 eV for the third. By those, the first misses. Without GeO₂'s values, whose miss led us to change Ge's PAW file, the first group was 0.29 eV (26.6%) off, and the first misses. 49 more measured values have no calculated one. A measured peak's assignment to a bonding is itself often inferred, and some were measured on another shell, as Ga's and Ge's 3d. As a test of the frozen core, HSE06's shifts between gas molecules were set against all-electron ΔSCF in PySCF: C 1s was, on average over 6 shifts, 0.09 eV (2%) off, mostly too large. In r²SCAN, a cell of twice the area moved six shifts in three clean stacks by up to 0.04 eV (4% of a shift of 1 eV), and a 4 × 4 mesh of k-points by up to 0.01. A shift between two layers includes this model's interface dipole. Its error can only be judged from the band offsets, which have the functional's own error too. Over this study's defects the size checks average 0.02, 0.03 and 0.07 eV at charges 0, ±1 and ±2 (about 9, 3 and 6% of the initial-state changes), though far-reaching forms have none. At ±3 and ±4, where few have one, the correction for the defect's images averages 0.4 eV (25%). No higher charge has one, so those are the least sure. ", "conventions": "A shift is positive where the binding energy is higher, and counts from a layer's mean line in the clean stack: C 1s from that of the 4H-SiC. A mean line is that of the layer's regular inner atoms, with their mean initial state and the mean screening of up to three of them. A shift's initial-state part is that of the core's Kohn–Sham level in the ground state, and its final-state part is the rest, which comes from how the hole is screened. Each binding energy is calculated as a difference from the same line in a gas, and put on an absolute scale by the measured C 1s at 290.91 eV in CH₄ (as given in Huang, J. Chem. Theory Comput., 20, 7990, 2024). A shift uses no measured value. The valence edge of 4H-SiC is its bulk's, at the layer's middle in the clean stack, in each functional's own bands, and a crystal's includes spin–orbit coupling. Its distance from this cell's last filled level is our DFT code's, with r²SCAN's for PBEsol. A measurement from the Fermi level is higher by that level's height over the edge. An IAO charge is an atom's charge in our DFT code's intrinsic atomic orbitals, in HSE06, without the hole. Atoms keep their numbers in the clean stack. A depth counts from the plane that divides two layers, which an interface's own atoms can lie on either side of. Both interfaces are 4H-SiC(11-20) under nitrided SiO₂. Added atoms follow the last. A change is an atom's binding energy with the defect, less its own in the clean stack. Places in Å count from the defect's centre, with z across the layers. A size check is what a cell of twice the area, relaxed again, would add to a line's initial-state part, going by the potential at that atom in our DFT code's HSE06. The values don't include it.", "mean_lines_of_the_clean_stack": [{"line": "C 1s", "layer": "4H-SiC", "inner_atoms": 48, "of_which_a_hole_counts_in_the_mean": 1, "shift_eV": "the zero", "C 1s binding energy from the valence edge of 4H-SiC, eV": {"HSE06": 281.51, "r²SCAN": 281.8, "PBEsol": 282.26}, "standard_deviation_of_their_initial_state_shifts_in_PBEsol_eV": 0.06, "slope_of_the_layer's_initial_state_shifts_along_z_in_PBEsol_eV_per_nm": 0.0, "part of the line that is screening by the other layers, in the continuum model, eV": 0.04}], "the_same_atoms_in_the_clean_stack": [{"atom": "C58", "place": "5.3 Å into the 4H-SiC from interface 2", "bonds_angstrom": {"Si59": 1.888, "Si57": 1.889, "Si39": 1.891, "Si71": 1.894}, "iao_charge": -1.05, "C 1s shift, eV": {"HSE06": 0.1, "r²SCAN": 0.09, "PBEsol": 0.09}, "parts_of_PBEsol's_shift_eV": {"initial_state": 0.11, "final_state": -0.02}}, {"atom": "C38", "place": "3.8 Å into the 4H-SiC from interface 2", "bonds_angstrom": {"Si51": 1.881, "Si39": 1.882, "Si37": 1.893, "Si19": 1.895}, "iao_charge": -1.07, "C 1s shift, eV": {"HSE06": 0.03, "r²SCAN": 0.03, "PBEsol": 0.02}, "parts_of_PBEsol's_shift_eV": {"initial_state": 0.0, "final_state": 0.02}}], "with_the_defect": [{"charge": "0", "net_spin_moment_mu_B": 0, "Fermi levels at which our DFT code's HSE06 has it lowest of the charges that stayed at the defect, in eV over the valence edge of 4H-SiC where that layer comes nearest, in a gap of 3.13 eV": [0.0, 3.13], "place": "3.7 Å into the 4H-SiC from interface 2", "new_bonds_angstrom": {"C26–C252": 1.71, "C38–C252": 1.65, "C40–C252": 1.69, "C58–C252": 1.67}, "atoms_with_a_hole": [{"atom": "C252", "which": "added", "place": "3.7 Å into the 4H-SiC from interface 2", "bonds_angstrom": {"C38": 1.654, "C58": 1.665, "C40": 1.687, "C26": 1.709}, "iao_charge": 0.09, "C 1s shift, eV": {"HSE06": 3.59, "r²SCAN": 3.52, "PBEsol": 3.36}, "parts_of_PBEsol's_shift_eV": {"initial_state": 3.46, "final_state": -0.1}, "size_check_eV": 0.0}, {"atom": "C58", "which": "bonded to the added C", "place": "5.1 Å into the 4H-SiC from interface 2", "bonds_angstrom": {"C252": 1.665, "Si57": 1.934, "Si71": 1.935, "Si59": 1.938}, "iao_charge": -0.76, "C 1s shift, eV": {"HSE06": 0.76, "r²SCAN": 0.73, "PBEsol": 0.71}, "parts_of_PBEsol's_shift_eV": {"initial_state": 0.84, "final_state": -0.13}, "change_eV": {"HSE06": 0.67, "r²SCAN": 0.64, "PBEsol": 0.62}, "parts_of_PBEsol's_change_eV": {"initial_state": 0.73, "final_state": -0.11}, "size_check_eV": -0.01}, {"atom": "C38", "which": "bonded to the added C", "place": "3.8 Å into the 4H-SiC from interface 2", "bonds_angstrom": {"C252": 1.654, "Si51": 1.924, "Si37": 1.935, "Si19": 1.941}, "iao_charge": -0.77, "C 1s shift, eV": {"HSE06": 0.7, "r²SCAN": 0.67, "PBEsol": 0.65}, "parts_of_PBEsol's_shift_eV": {"initial_state": 0.72, "final_state": -0.07}, "change_eV": {"HSE06": 0.68, "r²SCAN": 0.65, "PBEsol": 0.63}, "parts_of_PBEsol's_change_eV": {"initial_state": 0.73, "final_state": -0.1}, "size_check_eV": -0.01}], "near_atoms_angstrom": {"C252": [0.0, 0.0, 0.0], "C38": [-1.56, -0.54, 0.02], "C58": [0.8, -0.54, 1.36], "C40": [-0.02, 1.69, 0.0], "C26": [0.81, -0.56, -1.39], "Si37": [-1.7, -2.47, 0.03], "Si19": [-2.59, 0.03, -1.53], "Si27": [2.63, 0.06, -1.47], "Si21": [0.86, 2.47, -1.5], "Si51": [-2.6, 0.03, 1.54], "Si71": [-0.01, 0.03, 3.02], "Si57": [0.89, -2.46, 1.52], "Si59": [2.65, 0.03, 1.5], "Si7": [-0.08, -0.04, -3.04], "Si53": [0.88, 2.48, 1.53], "Si33": [-1.77, 2.48, -0.01], "Si25": [0.92, -2.52, -1.47]}, "PBEsol's initial-state changes of the near atoms' lines, with no hole, eV": {"C38 1s": 0.73, "C58 1s": 0.73, "C40 1s": 0.7, "C26 1s": 0.65, "Si37 2p": -0.01, "Si19 2p": 0.03, "Si27 2p": -0.04, "Si21 2p": 0.01, "Si51 2p": 0.02, "Si71 2p": 0.0, "Si57 2p": 0.01, "Si59 2p": 0.02, "Si7 2p": -0.02, "Si53 2p": 0.01, "Si33 2p": 0.02, "Si25 2p": 0.02}}], "agreement_of_the_functionals_on_the_changes": {"margin": 0.1, "all methods": {"on_each_atom's_sign": {"agree": 2, "disagree": 0}, "on_each_pair's_order": {"agree": 0, "disagree": 0, "too_close_to_tell": 1}}, "r²SCAN against HSE06": {"on_each_atom's_sign": {"agree": 2, "disagree": 0}, "on_each_pair's_order": {"agree": 0, "disagree": 0, "too_close_to_tell": 1}, "mean_difference": -0.03, "mean_absolute_difference_as_percent_of_the_mean_size": 4.4, "mean_absolute_difference_in_changes_between_atoms_as_percent_of_their_mean_size": null}, "PBEsol against HSE06": {"on_each_atom's_sign": {"agree": 2, "disagree": 0}, "on_each_pair's_order": {"agree": 0, "disagree": 0, "too_close_to_tell": 1}, "mean_difference": -0.05, "mean_absolute_difference_as_percent_of_the_mean_size": 7.4, "mean_absolute_difference_in_changes_between_atoms_as_percent_of_their_mean_size": null}}, "median minutes for one hole on 32 CPUs, with each functional starting from the last one's orbitals": {"PBEsol": 2.4, "r²SCAN": 3.2, "HSE06": 13.0}, "run_times": ["single points of the ground state in VASP, in PBEsol, then r²SCAN, then HSE06, 2 runs (251 atoms): 1,167 to 1,236 s each on 32 vCPUs (AMD EPYC, Intel Xeon).", "single points with a core hole in VASP, in PBEsol, then r²SCAN, then HSE06, 6 runs (251 atoms): 909 to 1,297 s each on 32 vCPUs (AMD EPYC, Intel Xeon)."]}